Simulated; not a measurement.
{"formula": "Ni(VO)2(PO4)2", "space_group": "P2_1/c", "property": "electronic permittivity and Born charges", "method": {"name": "HSE06 perturbation theory, with the ions held, on the structure from r²SCAN+U (U = 2.4 eV on Ni and 1 eV on V), in its magnetic order", "program": "dft", "known_error": "In our tests of HSE06 on 15 magnetic insulators, beside four in which it gave no value or didn't finish, the electronic permittivity was typically 6% from the measured one, and no crystal's mean error was much over 10%, except in two compounds of Eu, whose values were 20 and 51% too high."}, "notes": ["The indices and the reflectance, at normal incidence, hold well below the gap and above the vibrations, and the polarisability is by Clausius and Mossotti's relation. A single permittivity is a mean over directions, and the single index and the reflectance follow from the mean electronic permittivity. The principal indices are listed lowest first, and the birefringence is their spread.", "Tensors have x along a and y in the plane of a and b, and a Born tensor is that of the atom at its site's listed position, with a row for each direction of the field. An element's sites are numbered in the structure's order.", "The structure's stability wasn't tested in HSE06.", "The remaining notes are on the crystal's structure and ground state.", "In our tests on oxides, the gap in r²SCAN with a U missed measured ones by 0.5 eV on average, and was about as often too wide as too narrow.", "r²SCAN+U can choose the wrong magnetic order, or give one to a crystal that really has none."], "structure": {"cell": {"a": 6.331, "b": 7.277, "c": 7.358, "beta": 89.92}, "sites": [["Ni", "2a", 0, 0, 0], ["V", "4e", 0.2568, 0.22, 0.3298], ["P", "4e", 0.2516, 0.6232, 0.127], ["O", "4e", 0.0585, 0.7469, 0.6211], ["O", "4e", 0.2224, 0.0042, 0.794], ["O", "4e", 0.2287, 0.1596, 0.1141], ["O", "4e", 0.2615, 0.5088, 0.9542], ["O", "4e", 0.4454, 0.7458, 0.1467]], "relaxed_in": "r²SCAN+U (U = 2.4 eV on Ni and 1 eV on V)", "starting_structure": "a calculated one from the Materials Project"}, "values": {"electronic_permittivity": 3.63, "refractive_index": 1.91, "principal_refractive_indices": [1.824, 1.867, 2.02], "birefringence": 0.196, "reflectance_below_the_gap": 0.097, "electronic_polarisability_Å3_per_formula_unit": 18.9, "electronic_permittivity_tensor": [[3.59, 0, 0.22], [0, 3.33, 0], [0.22, 0, 3.98]], "born_charges_e": [{"site": "Ni", "mean": 2.26, "tensor": [[1.96, 0.18, -0.1], [0.2, 2.42, -0.41], [0.21, 0.23, 2.39]]}, {"site": "V", "mean": 4.54, "tensor": [[4.4, -0.08, 0.64], [-0.34, 3.61, -0.29], [0.39, -0.34, 5.61]]}, {"site": "P", "mean": 4.42, "tensor": [[4.86, 0.49, 0.02], [-0.19, 4.18, 0.05], [0.15, 0.26, 4.22]]}, {"site": "O1", "mean": -2.05, "tensor": [[-3.01, -0.69, 0.07], [-0.78, -1.94, -0.28], [-0.04, -0.19, -1.19]]}, {"site": "O2", "mean": -1.96, "tensor": [[-1.25, 0.09, 0.41], [-0.07, -2.45, -0.74], [0.36, -0.89, -2.17]]}, {"site": "O3", "mean": -2.02, "tensor": [[-1.04, -0.28, -0.72], [-0.22, -0.99, 0.02], [-0.51, -0.43, -4.03]]}, {"site": "O4", "mean": -2.01, "tensor": [[-1.1, -0.16, -0.06], [-0.01, -2.36, -1.17], [0.01, -1.6, -2.57]]}, {"site": "O5", "mean": -2.05, "tensor": [[-3.83, -0.79, -0.32], [-0.55, -1.27, -0.08], [-0.46, -0.19, -1.06]]}]}, "ground_state": {"method": "r²SCAN+U", "program": "dft", "energy_above_hull_meV_per_atom": 0, "magnetic_order": "antiferromagnetic"}, "run_times": {"this_property": ["HSE06 single point (60 atoms, 8 k-points, spin-polarised): 22 min on 16 vCPUs (AMD EPYC).", "HSE06 DFPT permittivity and Born charges with their ground state (60 atoms, 8 k-points, further k-points of its own for the field's response, spin-polarised): 22 min on 32 vCPUs (AMD EPYC).", "Together these used 18 vCPU-hours."]}}